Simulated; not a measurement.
{"material": "amorphous Al₀.₇Ti₀.₃O₁.₆₅ on monolayer WS₂", "family": "amorphous insulators on monolayer channels", "design": {"channel": "WS2", "host": "Al", "guest": "Ti", "share": 0.3, "nitrogen": 0}, "what": "one cell of amorphous Al₀.₇Ti₀.₃O₁.₆₅", "formula": "Al30Ti13O71", "method": "Quenched from the melt with the learned potential PET-MAD, which also gave the vibrations, and relaxed with its cell in r²SCAN (our DFT code). The gap with vibrations is from one snapshot, so its difference from the gap at rest is noisy. A gap is at Γ. It passes over one filled level for every 20 anions, and up to as many empty ones that are spread over fewer than ten atoms. The optical permittivity is from r²SCAN in VASP.", "check_against_measurements": {"summary": "This method failed its check, against 20 barriers for holes by photoemission on MoS₂ and WS₂ of one or more layers. A change of insulator was 1.31 eV off (root mean square), where 0.5 was allowed and predicting no change gives 1.28. The values were 1.0 eV off, and the worst, one each of TiO₂ and ZnO, 2.5 eV. Three changes of channel on silica were 0.95 eV off, against 0.57. Six conduction edges by internal photoemission were from 0.4 eV too low to 1.4 eV too high. These figures are from before hydrogen was tethered to the anions in the melt. The channel's gap, which the barrier for electrons subtracts, is unchecked, as are the density, the permittivity and the bonds.", "properties": {}}, "caveats": ["By our own rule, a cell is partly crystallised if its cations' strongest Bragg peak is over half a perfect crystal's. Glassy ones have 0.15 to 0.4 of it, and some lie between.", "The hybrid's gaps of these glasses can miss those of real films by about 2 eV either way. Silica's is 9.9 eV against a measured 8.9 (Afanas'ev and Stesmans, 2000)."], "quench_ps": 13.8, "partly_crystallised": false, "density_g_cm3": 2.877, "optical_permittivity_zz": 2.985, "gap_ev": {"r2scan": 3.533, "hse06": 4.935, "dielectric_dependent_pbe0": 6.636, "dielectric_dependent_pbe0_with_vibrations": 6.224}, "cations": {"Al": {"anions_around": 4.3, "median_bond_angstrom": 1.792}, "Ti": {"anions_around": 4.846, "median_bond_angstrom": 1.909}}, "largest_force_left_ev_angstrom": 0.046, "structure_from_learned_potential": {"lattice_angstrom": [[11.428, 0.0, 0.0], [0.0, 11.428, 0.0], [0.0, 0.0, 11.428]], "sites_fractional": [["O", 0.3947, 0.7801, 0.3085], ["O", 0.483, 0.6188, 0.4866], ["O", 0.5844, 0.9499, 0.4039], ["Al", 0.687, 0.2348, 0.1949], ["O", 0.3467, 0.2651, 0.6255], ["Ti", 0.247, 0.8886, 0.659], ["Al", 0.1193, 0.428, 0.6981], ["O", 0.9666, 0.441, 0.7058], ["Ti", 0.837, 0.1012, 0.3447], ["Ti", 0.6512, 0.6154, 0.459], ["O", 0.8422, 0.7174, 0.9758], ["O", 0.3599, 0.1889, 0.8233], ["O", 0.4603, 0.645, 0.102], ["O", 0.2646, 0.0439, 0.692], ["O", 0.2681, 0.7943, 0.0943], ["Ti", 0.9701, 0.8176, 0.924], ["Al", 0.7049, 0.4348, 0.7246], ["Ti", 0.5216, 0.7251, 0.2152], ["O", 0.4855, 0.9648, 0.8549], ["Al", 0.6818, 0.3392, 0.4676], ["O", 0.3875, 0.2754, 0.1929], ["Al", 0.9846, 0.2428, 0.1446], ["Al", 0.9684, 0.7787, 0.6323], ["Al", 0.3769, 0.2757, 0.4744], ["O", 0.044, 0.3534, 0.2405], ["O", 0.8453, 0.2072, 0.1942], ["O", 0.5571, 0.3716, 0.7057], ["O", 0.0786, 0.5041, 0.3883], ["Al", 0.8443, 0.0168, 0.6398], ["O", 0.7846, 0.0435, 0.4989], ["O", 0.517, 0.3631, 0.4817], ["O", 0.1177, 0.2837, 0.6603], ["Al", 0.2592, 0.7707, 0.9442], ["O", 0.0782, 0.1179, 0.1155], ["O", 0.7153, 0.2325, 0.3642], ["O", 0.5856, 0.8557, 0.166], ["Ti", 0.2875, 0.6005, 0.7348], ["O", 0.9802, 0.5242, 0.9493], ["Al", 0.4767, 0.0135, 0.4982], ["O", 0.3344, 0.6466, 0.8918], ["O", 0.9814, 0.6716, 0.5303], ["Al", 0.1708, 0.1675, 0.9965], ["O", 0.7509, 0.0106, 0.7605], ["O", 0.1084, 0.7411, 0.9604], ["O", 0.3592, 0.9056, 0.519], ["Ti", 0.1312, 0.4362, 0.9814], ["Al", 0.7202, 0.6364, 0.91], ["Al", 0.6194, 0.9755, 0.2542], ["Al", 0.2326, 0.1944, 0.7189], ["O", 0.279, 0.0536, 0.9997], ["O", 0.125, 0.1507, 0.8474], ["O", 0.1427, 0.8752, 0.2469], ["Al", 0.8889, 0.588, 0.0632], ["O", 0.5765, 0.1189, 0.2147], ["Al", 0.1103, 0.6118, 0.4923], ["Al", 0.1042, 0.347, 0.3863], ["O", 0.6307, 0.6237, 0.282], ["O", 0.1016, 0.8636, 0.6281], ["O", 0.2294, 0.6924, 0.4385], ["O", 0.7295, 0.4733, 0.4023], ["O", 0.9865, 0.0597, 0.3189], ["O", 0.6511, 0.5344, 0.6043], ["O", 0.4893, 0.4413, 0.9927], ["O", 0.8655, 0.5183, 0.2051], ["Al", 0.0444, 0.9869, 0.1966], ["Al", 0.7067, 0.8969, 0.5053], ["O", 0.7136, 0.3677, 0.8671], ["O", 0.6454, 0.3878, 0.1821], ["O", 0.4247, 0.141, 0.4136], ["O", 0.3979, 0.5141, 0.6919], ["O", 0.6035, 0.1653, 0.8155], ["Ti", 0.3676, 0.742, 0.473], ["O", 0.5784, 0.6617, 0.8812], ["Al", 0.5064, 0.4774, 0.5918], ["O", 0.183, 0.474, 0.829], ["Ti", 0.3581, 0.3773, 0.0816], ["O", 0.0347, 0.6345, 0.1573], ["O", 0.7733, 0.3317, 0.6069], ["Ti", 0.4858, 0.2302, 0.7256], ["O", 0.9743, 0.9483, 0.8438], ["O", 0.2653, 0.8724, 0.8296], ["O", 0.5963, 0.9011, 0.6168], ["Ti", 0.9383, 0.2891, 0.6171], ["O", 0.7711, 0.988, 0.2661], ["Al", 0.9328, 0.5622, 0.8015], ["O", 0.2345, 0.4867, 0.0929], ["O", 0.8505, 0.8695, 0.6039], ["Al", 0.7271, 0.2144, 0.8992], ["O", 0.7168, 0.7502, 0.4587], ["Al", 0.2976, 0.8771, 0.2244], ["O", 0.8707, 0.1731, 0.9047], ["O", 0.9712, 0.7112, 0.7759], ["O", 0.9951, 0.8808, 0.086], ["O", 0.1741, 0.543, 0.6171], ["O", 0.9824, 0.29, 0.4714], ["Al", 0.0127, 0.5112, 0.2512], ["Al", 0.6484, 0.3988, 0.0162], ["Al", 0.4688, 0.598, 0.9581], ["Al", 0.4276, 0.1383, 0.2554], ["O", 0.7338, 0.5364, 0.0307], ["Al", 0.7191, 0.4998, 0.2494], ["O", 0.6676, 0.2419, 0.0371], ["O", 0.9412, 0.1322, 0.6752], ["Ti", 0.3395, 0.0239, 0.8618], ["O", 0.5169, 0.1023, 0.6248], ["O", 0.247, 0.3192, 0.4119], ["O", 0.3179, 0.7315, 0.6477], ["Ti", 0.5974, 0.0006, 0.7417], ["Al", 0.9781, 0.1033, 0.8298], ["O", 0.0444, 0.3093, 0.0158], ["O", 0.3607, 0.0092, 0.2279], ["Al", 0.107, 0.7707, 0.1256], ["O", 0.2577, 0.3003, 0.9882], ["O", 0.7815, 0.564, 0.7876]]}, "structure_after_r2scan": {"lattice_angstrom": [[11.263, -0.036, -0.013], [-0.036, 11.479, 0.206], [-0.013, 0.206, 11.466]], "sites_fractional": [["O", 0.396, 0.7841, 0.3061], ["O", 0.4803, 0.6181, 0.4847], ["O", 0.5865, 0.9501, 0.4027], ["Al", 0.6859, 0.2381, 0.1995], ["O", 0.3475, 0.2643, 0.6281], ["Ti", 0.2482, 0.8892, 0.6534], ["Al", 0.1189, 0.4262, 0.7005], ["O", 0.9642, 0.4395, 0.7085], ["Ti", 0.8417, 0.1028, 0.3461], ["Ti", 0.6513, 0.6159, 0.4571], ["O", 0.8399, 0.72, 0.9702], ["O", 0.3603, 0.1833, 0.8272], ["O", 0.4648, 0.6512, 0.0978], ["O", 0.2635, 0.0436, 0.6933], ["O", 0.2685, 0.7963, 0.0936], ["Ti", 0.9695, 0.8202, 0.9192], ["Al", 0.7063, 0.4365, 0.7249], ["Ti", 0.5223, 0.7292, 0.2124], ["O", 0.4895, 0.9569, 0.8557], ["Al", 0.6824, 0.3378, 0.4684], ["O", 0.3897, 0.2768, 0.2009], ["Al", 0.9876, 0.2441, 0.1482], ["Al", 0.97, 0.7763, 0.6263], ["Al", 0.3797, 0.2718, 0.4769], ["O", 0.0466, 0.3529, 0.2431], ["O", 0.8456, 0.2085, 0.1969], ["O", 0.5562, 0.3723, 0.7094], ["O", 0.0782, 0.503, 0.3881], ["Al", 0.8498, 0.0121, 0.6416], ["O", 0.7887, 0.0448, 0.5012], ["O", 0.5176, 0.3627, 0.4847], ["O", 0.117, 0.2845, 0.6613], ["Al", 0.2598, 0.7681, 0.945], ["O", 0.0792, 0.1203, 0.1116], ["O", 0.7162, 0.2339, 0.3666], ["O", 0.588, 0.8619, 0.1652], ["Ti", 0.286, 0.6003, 0.7357], ["O", 0.9811, 0.5317, 0.9464], ["Al", 0.4861, 0.0095, 0.5062], ["O", 0.3299, 0.6432, 0.8936], ["O", 0.9778, 0.6707, 0.527], ["Al", 0.1811, 0.1538, 0.9956], ["O", 0.7555, 0.9975, 0.7627], ["O", 0.1066, 0.7436, 0.9609], ["O", 0.3598, 0.9061, 0.5182], ["Ti", 0.1257, 0.4358, 0.9823], ["Al", 0.7191, 0.6382, 0.9029], ["Al", 0.6239, 0.9765, 0.2549], ["Al", 0.2319, 0.1928, 0.721], ["O", 0.2791, 0.035, 0.9964], ["O", 0.1244, 0.1527, 0.8505], ["O", 0.1387, 0.8739, 0.2437], ["Al", 0.8885, 0.5892, 0.0601], ["O", 0.577, 0.1194, 0.2185], ["Al", 0.1074, 0.6101, 0.4901], ["Al", 0.1049, 0.3466, 0.3888], ["O", 0.6335, 0.6273, 0.2797], ["O", 0.1021, 0.8653, 0.6162], ["O", 0.2266, 0.694, 0.4351], ["O", 0.7291, 0.4734, 0.4028], ["O", 0.9932, 0.0642, 0.3163], ["O", 0.6511, 0.5347, 0.6031], ["O", 0.4873, 0.443, 0.994], ["O", 0.8647, 0.516, 0.2024], ["Al", 0.0408, 0.9874, 0.1935], ["Al", 0.7085, 0.8977, 0.5067], ["O", 0.7148, 0.369, 0.8687], ["O", 0.6439, 0.3901, 0.1834], ["O", 0.4282, 0.1386, 0.4197], ["O", 0.3962, 0.5146, 0.6919], ["O", 0.609, 0.1612, 0.8181], ["Ti", 0.3661, 0.7432, 0.4713], ["O", 0.5753, 0.6625, 0.8738], ["Al", 0.504, 0.4766, 0.5918], ["O", 0.1838, 0.4679, 0.8297], ["Ti", 0.3557, 0.3734, 0.0839], ["O", 0.0337, 0.6361, 0.1557], ["O", 0.7713, 0.3323, 0.6088], ["Ti", 0.4867, 0.2296, 0.7282], ["O", 0.9803, 0.9495, 0.8331], ["O", 0.2677, 0.8664, 0.8246], ["O", 0.5912, 0.9117, 0.6129], ["Ti", 0.9366, 0.29, 0.6181], ["O", 0.7778, 0.9881, 0.2702], ["Al", 0.9345, 0.564, 0.7981], ["O", 0.234, 0.4819, 0.0935], ["O", 0.849, 0.8665, 0.6033], ["Al", 0.7261, 0.2171, 0.9061], ["O", 0.7119, 0.7529, 0.4594], ["Al", 0.2959, 0.8803, 0.221], ["O", 0.867, 0.1651, 0.909], ["O", 0.9768, 0.7121, 0.7715], ["O", 0.9933, 0.8853, 0.0796], ["O", 0.1716, 0.5441, 0.6181], ["O", 0.9798, 0.289, 0.4725], ["Al", 0.0136, 0.5099, 0.2494], ["Al", 0.648, 0.4007, 0.0174], ["Al", 0.4681, 0.5985, 0.958], ["Al", 0.4271, 0.1374, 0.2627], ["O", 0.7331, 0.5372, 0.0252], ["Al", 0.7173, 0.5009, 0.2503], ["O", 0.665, 0.245, 0.0416], ["O", 0.9391, 0.1335, 0.6778], ["Ti", 0.3421, 0.0152, 0.8579], ["O", 0.5196, 0.1072, 0.6283], ["O", 0.2489, 0.3171, 0.4143], ["O", 0.3166, 0.7309, 0.6451], ["Ti", 0.6012, 0.0035, 0.7447], ["Al", 0.976, 0.1036, 0.8323], ["O", 0.0256, 0.3225, 0.0186], ["O", 0.3511, 0.0157, 0.2293], ["Al", 0.1046, 0.7741, 0.1235], ["O", 0.2531, 0.2927, 0.9964], ["O", 0.7813, 0.5669, 0.7837]]}, "run_times": ["r²SCAN and HSE06 on the channel in our DFT code, 2 runs (3 to 12 atoms): 22 to 28 s each on 16 vCPUs (AMD EPYC, Intel Xeon).", "melt, quench and vibrations of the glass with PET-MAD, 6 runs (114 atoms): 2,612 to 3,048 s each on 4 vCPUs (AMD EPYC).", "r²SCAN relaxation of the glass in our DFT code, 6 runs (114 atoms): 104 to 600 s each on 16 vCPUs (AMD EPYC, Intel Xeon).", "levels of the glass in our DFT code, once with HSE06 and twice with dielectric-dependent PBE0, 6 runs (114 atoms): 201 to 953 s each on 16 vCPUs (AMD EPYC).", "melt and quench of the film with PET-MAD, 16 runs (142 atoms): 2,264 to 2,552 s each on 4 vCPUs (AMD EPYC).", "relaxation of the sheet on the film with PET-MAD and D3, 16 runs (178 atoms): 269 to 775 s each on 4 vCPUs (AMD EPYC, Intel Xeon).", "r²SCAN+rVV10 relaxation of the stack in our DFT code, 16 runs (178 atoms): 60 to 148 s each on 16 vCPUs (AMD EPYC, Intel Xeon)."]}